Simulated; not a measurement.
{"formula": "PbSO4", "space_group": "Pnma", "property": "large polarons", "method": {"name": "r²SCAN, by Fröhlich's model and Feynman's solution of it, from the band masses, the Born charges and the vibrations at Γ", "program": "dft", "known_error": "In our tests on six simple semiconductors and halides, the electrons' coupling lay within 20% of the value that follows from measurements in five (listed by Devreese, arXiv:cond-mat/0004497) and was half of it in CuCl (whose measured phonon we took from memory), and holes, edges of d or f bands and compounds of Pb, Bi or Po weren't tested."}, "notes": ["Spin–orbit coupling is left out. Where an edge is made of the levels of Pb, other than s levels, it can change that carrier's mass severalfold, and the other values change with the mass.", "Masses are in electron masses, at the polar phonons' energy from each band edge, and α is the Fröhlich coupling. The model leaves out short-range forces, which can trap a carrier whatever its α.", "Here k is in the reciprocal vectors of the cell that is given.", "The remaining notes are on the crystal's structure and ground state.", "The gap in r²SCAN is typically 20 to 30% too narrow, by our tests.", "With spin–orbit coupling a gap in r²SCAN is usually too narrow, so it needn't be nearer the real one than the gap without."], "caution": "Some of these results are doubtful; see the notes after them.", "structure": {"cell": {"a": 8.456, "b": 5.417, "c": 6.983}, "sites": [["Pb", "4c", 0.1914, 0.25, 0.1696], ["S", "4c", 0.065, 0.25, 0.6822], ["O", "4c", 0.1957, 0.25, 0.5408], ["O", "4c", 0.4087, 0.25, 0.9081], ["O", "8d", 0.0815, 0.0264, 0.806]], "relaxed_in": "r²SCAN", "starting_structure": "a measured one from the Crystallography Open Database"}, "values": {"electron_frohlich_coupling": null, "electron_polaron_binding_meV": null, "electron_polaron_mass_m_e": null, "hole_frohlich_coupling": null, "hole_polaron_binding_meV": null, "hole_polaron_mass_m_e": null, "mean_longitudinal_polar_phonon_meV": null}, "ground_state": {"method": "r²SCAN", "program": "dft", "energy_above_hull_meV_per_atom": 0, "magnetic_order": "none"}, "notes_on_the_results": {"notes": ["A vibration at Γ is imaginary, at 21i cm⁻¹, so the crystal would distort. That vibration's kinetic energy is 79% Pb and 21% O.", "ε∞ is 3.52. What follows is for the undistorted crystal, and leaves out any vibration that stays imaginary with the long wave's own field. By the others, 1/ε∞ − 1/ε₀, as a mean over directions, is 0.263. The longitudinal polar modes that screen most lie between 17 and 143 meV. One mean stands for them only roughly. Of all this, only ε∞ counts as a value.", "Electrons, at the zone-boundary point k = (0, 0.5, 0.5): the conductivity mass is 0.82, and α uses ⟨√m⟩² = 0.85, over 2 bands. Summed over the polar modes, α is 5.37, and with a mean phonon of 33 meV the length √(ħ/2mω) is 11.7 Å. The polaron is bound by 191 meV, and its mass is 4.4. With the band's anisotropy, the coupling is taken to add to the polaron's mass as α = 5.59 would in a round band. The bands' mixing, which is left out, would make the polaron heavier. By direction and band, the masses run from about 0.59 to 1.8 or more, so one mass stands for them only roughly. The polaron's mass is unsure, since at so strong a coupling it rises steeply with any error in α, and the carrier may trap itself. None of these numbers for the electrons counts as a value, since the crystal would distort.", "Holes, at a point near k = (0, 0.22, 0): the conductivity mass is 1.5, and α uses ⟨√m⟩² = 1.6. Summed over the polar modes, α is 7.46, and with a mean phonon of 33 meV the length √(ħ/2mω) is 8.5 Å. The polaron is bound by 288 meV, and its mass is 59. With the band's anisotropy, the coupling is taken to add to the polaron's mass as α = 8.32 would in a round band. By direction and band, the masses run from about 1.1 to 4.1 or more, so one mass stands for them only roughly. The polaron's binding and mass are unsure, since so strongly coupled a carrier may well trap itself and hop, which a large polaron's model doesn't describe. None of these numbers for the holes counts as a value, since the crystal would distort."]}, "run_times": {"this_property": ["r²SCAN DFPT Γ-point phonons, permittivity and Born charges with their ground state (24 atoms, 36 k-points, further k-points of its own for the field's response): 53 s on 16 vCPUs (Intel Xeon).", "r²SCAN single point with band energies, 2 runs (24 atoms, 36 k-points): 9 s (bands at 56 k-points) and 14 s (bands at 98 k-points) on 16 vCPUs (Intel Xeon).", "Together these used 20 vCPU-minutes."]}}